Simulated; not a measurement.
{"title": "Diffusion of Ta through Ti₂N, by Ti vacancies", "series": ["Guests in Ti₂N, on the Ti site", "Ta in conducting nitrides, on a metal's site"], "method": "Plane-wave PAW DFT in our DFT code, in a neutral periodic cell of the ideal crystal, of fixed size, at 0 K, with no zero-point energy or spin–orbit coupling. The learned potential PET-MAD-S 1.6 proposed starting structures, and gives none of the values. r²SCAN relaxed them with quicker settings: a 2×2×2 k-mesh, a smearing of 0.2 eV, coarser grids, larger cores for a host's late metals, and plane waves that fade out around 390 eV. r²SCAN's energies are single points at those structures, on a 6×6×6 mesh (interpolated from a coarser one) with that cutoff at 510 eV and a search for lower electronic and magnetic states, and are extrapolated from a smearing of 0.1 eV to none. PBEsol, RPBE and optB86b-vdW gave single points on the coarse mesh, with spin only where r²SCAN has moments and with those structures stretched to each one's own lattice, and take r²SCAN's correction for the mesh. Tantalum has 13 valence electrons.", "search": "The potential found 17 forms and tried 52 paths between them. r²SCAN then made 16 relaxations, screened the saddles that could matter by single points, and made 6 climbing-image elastic bands, from bent starts. No saddle's vibrations were calculated. The search allows one vacancy, within 5.2 Å of the guest, and at most one host atom on a wrong site, so it leaves out clusters of vacancies. This is diffusion through the perfect lattice, while in a real film grain boundaries are often much faster.", "definitions": "The migration barrier is the highest saddle of the lowest path found on which the guest can travel without end, over the defect's lowest form. The pair has to travel as a whole, so the vacancy must also get round the guest, or leave it and come back. A binding energy is positive where the two attract. The activation energies are the highest saddle over the lone guest on its site, with and without the cost of making the vacancy, and hold at low temperature while few guests are paired. But where a vacancy costs less than the binding energy, most guests on these sites are paired in equilibrium, so the one with equilibrium vacancies counts from the pair, and equals the migration barrier. Clusters aren't allowed for. A guest that prefers another sort of site has to pay that difference too. A removed host atom goes to a reservoir at either of two limits. Each is where the host meets that pure element (hexagonal close-packed Ti; N₂ gas) or, if that comes first, where the other element's vacancies cost nothing. Each method has its own limits, which are named as in r²SCAN. These are outer bounds, which ignore antisites, the host's other compounds and any that the guest would form. A relaxation volume is by how much the defect would swell the crystal at a fixed shape (which the bulk modulus also assumes), and directions are on the conventional cell's three axes.", "known_errors": "Against measurements, the main method's activation energies with equilibrium vacancies, taken at a pure element's chemical potential or midway between the two and not at these records' narrower limits, were 51% off on average (2.25 eV, and at worst 101% too high, for Mo in MoSi₂) for 10 cases in TiC, ZrC, NbC, NiAl, MoSi₂, TiSi₂, CoSi₂ and TiN, and 9 were too high. That misses our mark for the values. The other functionals erred alike. The cell's size and the search's limits explain a part. The rest, which wasn't tested, is probably that real samples are off stoichiometry, and diffuse by clusters of defects or along boundaries. So diffusion in a real film may be many decades faster. The barrier wasn't checked apart from the other terms. In tests, a final mesh 1.6 times as dense moved 9 barriers by 0.01 eV on average (0.4% of their size, and 0.03 eV at most), and 21 vacancies' formation energies by 0.03 eV on average (1.4% of their size, and 0.13 eV at most). Cells of twice the size moved 14 barriers by 0.09 eV on average (3.0% of their size, and 0.39 eV at most), and 12 vacancies' formation energies by 0.07 eV on average (2.3% of their size, and 0.29 eV at most). VASP in our DFT code's place moved 7 barriers by 0.01 eV on average (0.3% of their size, and 0.02 eV at most), and 4 vacancies' formation energies by 0.01 eV on average (0.3% of their size, and 0.02 eV at most). The search can miss a lower path or form. Of 53 routes that a test searched again, twice as hard and with other potentials, 4 ended with a saddle or a resting form over 0.1 eV lower, and 2 with one that much higher, by up to 23% of the barrier. Binding energies are less sure in proportion. The denser mesh moved 7 of them by 0.03 eV on average (9% of their size, and 0.06 eV at most), and the larger cells moved 10 by 0.04 eV (10%, and 0.14 eV at most).", "host": {"name": "Ti₂N", "structure": "anti-rutile", "space_group": "P4_2/mnm (136)", "r²SCAN lattice constants, Å": [4.935, 4.935, 3.023], "r²SCAN bulk modulus, GPa": 217, "supercell": "96 sites, at least 11.57 Å from their images", "formation energy, eV per atom": {"r²SCAN": -1.47, "PBEsol": -1.47, "RPBE": -1.18, "optB86b-vdW": -1.45}, "r²SCAN chemical potentials, in eV from the pure elements'": {"Ti-rich": {"Ti": 0.0, "N": -4.4}, "N-rich": {"Ti": -2.2, "N": 0.0}}}, "values": {"migration barrier, eV": {"r²SCAN": 3.19, "PBEsol": 3.12, "RPBE": 3.01, "optB86b-vdW": 3.01}, "vacancy's formation energy, eV": {"against pure Ti": {"r²SCAN": 3.86, "PBEsol": 4.1, "RPBE": 3.46, "optB86b-vdW": 3.94}, "Ti-rich": {"r²SCAN": 3.86, "PBEsol": 4.1, "RPBE": 3.46, "optB86b-vdW": 3.94}, "N-rich": {"r²SCAN": 1.66, "PBEsol": 1.89, "RPBE": 1.69, "optB86b-vdW": 1.76}}, "activation energy with equilibrium vacancies, eV": {"Ti-rich": {"r²SCAN": 6.85, "PBEsol": 7.0, "RPBE": 6.28, "optB86b-vdW": 6.74}, "N-rich": {"r²SCAN": 4.65, "PBEsol": 4.79, "RPBE": 4.5, "optB86b-vdW": 4.57}}, "binding energy of the lowest pair, eV": {"r²SCAN": 0.2, "PBEsol": 0.21, "RPBE": 0.19, "optB86b-vdW": 0.21}, "activation energy at a fixed concentration of vacancies, eV": {"r²SCAN": 2.99, "PBEsol": 2.9, "RPBE": 2.81, "optB86b-vdW": 2.8}, "r²SCAN binding energy of a pair 4.66 Å apart, partly with the quicker settings, eV": 0.03, "the path's highest hop that moves the guest": {"in which": "the guest moves 2.84 Å", "its top over the lowest pair, eV": {"r²SCAN": 3.19, "PBEsol": 3.12, "RPBE": 3.01, "optB86b-vdW": 3.01}}, "directions": "That barrier is for travel in all three dimensions.", "agreement": "r²SCAN, PBEsol, RPBE and optB86b-vdW put the migration barrier from 3.01 to 3.19 eV, a spread of 6% of r²SCAN's value."}, "rates": {"about": "Each is log₁₀ of a rate in s⁻¹, as ν exp(−E/kT) with that functional's energy. ν is 3.2 THz, the frequency in a sine-shaped well of the limiting hop's r²SCAN height, length and mass. That leaves out the entropy and the number of equivalent hops, which can add two or more decades, and an error of 0.1 eV is 0.75 decades at 400 °C.", "one pair's passages over the highest saddle": {"100 °C": {"r²SCAN": -30.6, "PBEsol": -29.6, "RPBE": -28.1, "optB86b-vdW": -28.2}, "400 °C": {"r²SCAN": -11.4, "PBEsol": -10.8, "RPBE": -10.0, "optB86b-vdW": -10.0}, "800 °C": {"r²SCAN": -2.5, "PBEsol": -2.1, "RPBE": -1.6, "optB86b-vdW": -1.6}}}, "the lowest form, in r²SCAN": {"form": "The guest is on a site of Ti, 0.05 Å from its centre. Empty site: Ti (2.8 Å from the guest).", "guest's nearest atoms' distances, Å": {"N": [2.1, 2.1, 2.13]}, "guest's moment, μB": 0.0, "relaxation volume, Å³": -1.4, "atoms around the guest (x y z from it, Å)": "N 1.00 1.00 -1.55; N 1.00 1.00 1.55; N -1.51 -1.51 0.00; Ti 2.43 -0.46 -1.51; Ti 2.43 -0.46 1.51; Ti -0.46 2.43 -1.51; Ti -0.46 2.43 1.51; Ti -0.49 -2.50 1.52; Ti -2.50 -0.49 1.52; Ti -2.50 -0.49 -1.52; Ti -0.49 -2.50 -1.52; Ti -0.06 -0.06 3.06; Ti -0.06 -0.06 -3.06"}, "the highest saddle, in r²SCAN": {"on a hop in which": "the guest moves 2.84 Å", "guest's nearest atoms' distances, Å": {"N": [2.01, 2.22, 2.57], "Ti": [2.57]}, "guest's moment, μB": 0.0, "relaxation volume, Å³": -0.5, "atoms around the guest (x y z from it, Å)": "N -1.71 -0.45 0.95; N 0.88 1.93 -0.66; Ti -0.13 1.12 -2.31; N -1.50 -0.41 -2.05; Ti 2.53 0.66 -0.66; Ti -2.62 0.59 -0.64; Ti 1.92 -1.85 0.85; Ti -0.56 -1.41 2.42; N 0.87 -2.83 -0.64; N 0.92 2.10 2.43; Ti 1.89 -1.83 -2.08; Ti 2.33 0.59 2.35"}, "path": {"about": "Energies here are r²SCAN's with the quicker settings, over form A, which is the lowest with the final ones. These hops can be repeated without end, and each round advances the guest by 3.02 Å along [0 0 1] on average.", "forms": {"A": {"energy, eV": 0.0, "form": "The guest is on a site of Ti, 0.05 Å from its centre. Empty site: Ti (2.8 Å from the guest)."}, "B": {"energy, eV": 0.13, "form": "The guest is on a site of Ti, 0.05 Å from its centre. Empty site: Ti (2.9 Å from the guest)."}, "C": {"energy, eV": 0.13, "form": "The guest is on a site of Ti, 0.07 Å from its centre. Empty site: Ti (2.9 Å from the guest)."}, "D": {"energy, eV": 0.16, "form": "The guest is on a site of Ti, 0.04 Å from its centre. Empty site: Ti (4.9 Å from the guest)."}}, "hops": [{"from": "A", "to": "B", "in which": "an atom of Ti moves 2.86 Å", "top, eV": 2.48}, {"from": "B", "to": "C", "in which": "the guest moves 2.84 Å", "top, eV": 3.17}, {"from": "C", "to": "D", "in which": "an atom of Ti moves 2.86 Å", "top, eV": 2.52}, {"from": "D", "to": "C", "in which": "an atom of Ti moves 2.86 Å", "top, eV": 2.52}, {"from": "C", "to": "B", "in which": "the guest moves 2.84 Å", "top, eV": 3.17}, {"from": "B", "to": "A", "in which": "an atom of Ti moves 2.86 Å", "top, eV": 2.48}]}, "run_times": ["r²SCAN relaxation of the perfect supercell, in our DFT code (96 atoms): 59 s on 16 vCPUs (AMD EPYC).", "r²SCAN single points at the full cutoff, on the fine mesh with a search for lower electronic states, and on the coarse mesh, in our DFT code, 5 runs (95 to 96 atoms): 469 to 1,086 s each on 16 vCPUs (AMD EPYC, Intel Xeon).", "single points in PBEsol, RPBE, optB86b-vdW, in our DFT code, 4 runs (95 to 96 atoms): 85 to 216 s each on 8 vCPUs (AMD EPYC).", "relaxations of a reference crystal or molecule in each functional, in our DFT code, 8 runs (1 to 6 atoms): 5 to 43 s each on 8 vCPUs (AMD EPYC).", "a search for forms and paths with the learned potential PET-MAD-S 1.6, which only proposes structures (95 atoms): 749 s on 8 vCPUs (AMD EPYC).", "a stretch of the search for the lowest path, which is many r²SCAN relaxations and elastic bands, in our DFT code (95 atoms): 1,690 s on 16 vCPUs (AMD EPYC).", "a search for single sites' forms with the learned potential PET-MAD-S 1.6, which only proposes structures, 2 runs (95 to 96 atoms): 87 to 418 s each on 4 vCPUs (AMD EPYC).", "r²SCAN relaxations of one site, in our DFT code, 2 runs (95 to 96 atoms): 161 to 261 s each on 8 vCPUs (AMD EPYC, Intel Xeon)."]}